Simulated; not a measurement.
{"formula": "Li2SrRu2O7", "space_group": "I4/mmm", "property": "refractive index and optical absorption", "method": {"name": "r²SCAN by independent particles, moved to HSE06's gap, without excitons, local fields, phonons or spin–orbit coupling", "program": "dft", "known_error": "We have no test on magnets, and in our tests on 54 other crystals with direct gaps over 1.2 eV, it missed the refractive index measured below the gap by 3% on average."}, "notes": ["The onsets share the error of HSE06's gap. In our one test on a magnet of a 4d or 5d metal HSE06's gap was about 2 eV wider than the measured one, and in 44 magnetic insulators of 3d metals it missed by 0.7 eV on average.", "The remaining notes are on the crystal's structure and ground state.", "r²SCAN can choose the wrong magnetic order, or give one to a crystal that really has none."], "caution": "Some of these results are doubtful; see the notes after them.", "structure": {"cell": {"a": 3.859, "c": 17.539}, "sites": [["Li", "4d", 0, 0.5, 0.25], ["Sr", "2a", 0, 0, 0], ["Ru", "4e", 0, 0, 0.384], ["O", "2b", 0, 0, 0.5], ["O", "4e", 0, 0, 0.2786], ["O", "8g", 0, 0.5, 0.109]], "relaxed_in": "r²SCAN", "starting_structure": "a calculated one from the Open Quantum Materials Database"}, "values": {"refractive_index_at_long_wavelengths": 2.82, "electronic_permittivity": 7.95, "refractive_index_at_589_nm": 3.37, "refractive_index_at_589_nm_by_polarisation": {"across c": 3.57, "along c": 2.95}, "birefringence_at_long_wavelengths": 0.291, "birefringence_at_589_nm": 0.618, "abbe_number": null, "onset_of_direct_absorption_at_1_per_μm_eV": 2.19, "onset_above_band_gap_eV": 0.36, "onset_of_direct_absorption_at_10_per_μm_eV": 2.62, "direct_absorption_at_589_nm_per_μm": 0.84, "efficiency_of_an_ideal_solar_cell_0.5_μm_thick_by_direct_absorption_percent": 16.7}, "ground_state": {"method": "r²SCAN", "program": "dft", "energy_above_hull_meV_per_atom": 44, "magnetic_order": "antiferromagnetic"}, "notes_on_the_results": {"notes": ["Every transition is moved up by 1.24 eV, which makes the least direct gap 1.92 eV, as in HSE06. The band gap in HSE06 is 1.83 eV, and without phonons nothing is absorbed between the two.", "The transition across r²SCAN's least direct gap is weak: its Kane energy 2|p|²/m is 0.08 eV, as a mean over polarisations (0.13 across c and 0.00 along c). That is summed over the 2 transitions within about 0.03 eV of the lowest. The first transition at that point whose mean Kane energy is 1 eV or more lies 1.06 eV higher.", "Some polarisation reaches 1 per μm at 2.02 eV, and at 2.44 eV all of them do, a spread of 0.41 eV. By axis, it is first reached at 2.05 eV across c and 2.44 eV along c. In between, the strongest absorption falls back to 1.5 per μm, at 2.38 eV.", "Up to 9 eV, the mean ε₂, smoothed by 0.1 eV, has peaks of 18 at 2.9 eV, 11 at 4.2 eV and 5.7 at 7.3 eV.", "Light of 589 nm lies above the direct gap, so the index there is the real part of a complex one, which we haven't tested and which can change fast with the wavelength. The mean index rises by 1.0774 from 656 to 486 nm, for an Abbe number of 2.2, which doesn't count, since the crystal absorbs at or near those wavelengths.", "Sunlight (AM1.5G) offers 18.8 mA/cm² above the band gap of 1.83 eV, of which a film 500 nm thick on a mirror, with no reflection at its front, absorbs 11.9 by direct transitions. With only the radiative loss of a perfect absorber with that gap, a film's efficiency would be 16.7%. That is as uncertain as the absorption near the edge.", "The shift exceeds the gap that it corrects, so the strength of the absorption near the edge is uncertain. Where that absorption is strong, the index is uncertain too, even at long wavelengths. In a magnet one shift for all transitions is crude, and those within an ion's own shell, which colour many such crystals, are missing.", "The order of its spins splits polarisations that the given structure makes alike, so the spread of the onsets is unsure, and the birefringence may owe something to that order.", "The remaining notes are on the crystal's structure and ground state.", "Without a U, the gap in r²SCAN of a compound with moments on an open d shell can be several times too narrow.", "The ground state leaves out spin–orbit coupling, which is strong on Ru, and can change or remove the moments, and with them the order and any gap."]}, "run_times": {"this_property": ["HSE06 single point with band energies (24 atoms, 36 k-points, bands at 5 k-points, spin-polarised): 53 s on 16 vCPUs (Intel Xeon).", "r²SCAN single point with independent-particle optics (24 atoms, 200 k-points, 100-point k-mesh for the optics, 182 bands, k·p interpolation between the k-points, spin-polarised): 72 s on 16 vCPUs (Intel Xeon).", "r²SCAN single point with independent-particle optics (24 atoms, 200 k-points, 1 k-point for the optics, 60 empty bands, spin-polarised): 31 s on 16 vCPUs (Intel Xeon).", "Together these used 42 vCPU-minutes."]}}